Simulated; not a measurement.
{"formula": "ScNi4P3", "space_group": "P4/mmm", "property": "orbital make-up of the electronic states", "method": {"name": "r²SCAN, with Löwdin's projections of the states", "program": "our DFT code", "known_error": "In our tests on 61 crystals, our DFT code and VASP agreed within 0.05 eV on a centre and 1 point on a share nine times in ten, but another choice of orbitals often changes a share by 10 to 60% of itself, and typically moves a centre by 0.1 eV, or by 0.3 for an early metal's d and 0.7 for a metal's p."}, "notes": ["Our DFT code projects the states on free atoms' orbitals, made orthogonal by Löwdin's method, and our own script averages over energy, so counts and shares are approximate.", "A shell's centre is the mean energy of the middle 80% of its filled states, over all its element's atoms, and its marks are the means around their 10% and 90% points. Its count includes its share of the bonds, so a formally empty shell has one too.", "Energies are from the Fermi level, and states are counted down to −12 eV, or −17 for Sc 3d and P 3p. A shell may have gaps between its marks, so its centre is a mean and needn't be a level. Weight in a distant band can pull a mark far out, and the centre too.", "Densities of states are of both spins, and are converged to about 5%, except beside narrow peaks and in dips. Those at the Fermi level are averaged over about 0.1 eV, so beside a steep edge they take in its tail.", "The rest of the states lies in shells that aren't named, such as most elements' outer s, or in no orbital, as between the atoms. Most metals' empty p shells aren't projected on, so their neighbours' counts and shares take in part of that weight.", "The d shell of Sc is wide enough to take in part of the neighbours' states, so its weight in the filled states and at the Fermi level can be too high."], "structure": {"cell": {"a": 3.727, "c": 7.171}, "sites": [["Sc", "1a", 0, 0, 0], ["Ni", "4i", 0, 0.5, 0.319], ["P", "1b", 0, 0, 0.5], ["P", "2h", 0.5, 0.5, 0.153]], "relaxed_in": "r²SCAN", "starting_structure": "a calculated one from the Alexandria database"}, "values": {"filled_shells": {"Sc 3d": {"electrons_per_atom": 2.0, "centre_eV": -2.89, "lower_mark_eV": -8.6, "upper_mark_eV": -0.3}, "Ni 3d": {"electrons_per_atom": 8.9, "centre_eV": -2.56, "lower_mark_eV": -4.8, "upper_mark_eV": -1.0}, "P 3p": {"electrons_per_atom": 3.8, "centre_eV": -5.64, "lower_mark_eV": -8.0, "upper_mark_eV": -2.2}}, "states_at_the_fermi_level_per_eV_per_atom": 0.55, "mean_states_per_eV_per_atom_in_ranges_from_the_fermi_level": {"−1.5 to 0 eV": 0.64, "−0.3 to 0 eV": 0.6, "0 to 0.3 eV": 0.44, "0 to 1.5 eV": 0.33}, "shares_at_the_fermi_level_percent": {"Ni 3d": 57, "P 3p": 20, "Sc 3d": 15, "the rest": 9}, "states_at_the_fermi_level_per_eV_per_atom_of_its_element": {"Sc 3d": 0.65, "Ni 3d": 0.62, "P 3p": 0.29}}, "ground_state": {"method": "r²SCAN", "program": "our DFT code", "energy_above_hull_meV_per_atom": 22, "magnetic_order": "none"}, "notes_on_the_results": {"notes": ["Within 1.5 eV of the Fermi level the density of states, per eV and atom and averaged over about 0.1 eV, is highest (0.97) at −0.40 eV. It stays above half of that from −0.93 to +0.08 eV. Within 1.5 eV of the Fermi level it is lowest (0.28) at +0.85 eV."]}, "run_times": {"this_property": ["Our DFT code, r²SCAN single point with density of states (8 atoms, 500 k-points, 2,916-point k-mesh for the density of states): 34 s on 4 vCPUs (AMD EPYC)."]}}